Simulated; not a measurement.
{"formula": "Na3VO4·3H2O", "space_group": "R3", "property": "lattice thermal conductivity", "of": {"temperature_K": 600}, "method": {"name": "the phonons' Boltzmann equation with three-phonon, four-phonon and isotope scattering, and wave-like tunnelling between branches, on forces from r²SCAN", "program": "The DFT code, phono3py 4.13 and FourPhonon 1.3, with our own scripts for the force constants", "known_error": "In our tests near 300 K, some in PBEsol, crystals that were too anharmonic for this method or had imaginary modes came out at 0.3 to 4 times the measured value."}, "notes": ["The crystal is taken as perfectly ordered, and any mixing of its elements on one kind of site, as in a solid solution, would usually lower the conductivity, and greatly if their masses differ widely.", "An element's sites are numbered in the order in which the structure lists them.", "Wavevectors q are in the reciprocal axes of the conventional cell.", "The remaining notes are on the crystal's structure and ground state.", "In a chromate or an alkali metal's vanadate, the gap in r²SCAN can be too wide, as four were by 15 to 23% in our tests."], "caution": "Some of these results are doubtful; see the notes after them.", "values": {"conductivity_W_per_m_K": null}, "structure": {"cell": {"a": 8.438, "c": 7.711}, "sites": [["Na", "9b", 0.0188, 0.2317, 0], ["V", "3a", 0, 0, 0.5888], ["O", "3a", 0, 0, 0.8089], ["O", "9b", 0.0831, 0.2171, 0.5048], ["O", "9b", 0.1243, 0.6891, 0.8624], ["H", "9b", 0.0145, 0.6748, 0.1863], ["H", "9b", 0.0371, 0.8336, 0.3049]], "relaxed_in": "r²SCAN", "starting_structure": "a calculated one from the Materials Project"}, "ground_state": {"method": "r²SCAN", "program": "dft", "energy_above_hull_meV_per_atom": 0, "magnetic_order": "none"}, "notes_on_the_results": {"notes": ["The conductivity isn't settled, since the calculation gives its phonons a mean width of 16.5% of their frequencies, counting none as over 100%, which is too wide for the method, whose limit is 8%. That width may be the method's error, since the crystal has stiff bonds, with phonons up to 3336 cm⁻¹, and where such bonds swing, as in a molecular ion, this method can overstate four-phonon scattering. Without four-phonon scattering, whose calculated rates are unsure once they are so high, the mean width would be 6.3%. The fitted force constants give no imaginary phonon.", "The solution itself came to 1.73 W/(m K), as a mean over directions. That and the figures below may be far off, and count as no values. In our tests, crystals that were too anharmonic mostly came out at 0.4 to 0.9 times their measured conductivities, but CuI at 4 times. The force constants were fitted to the forces in 92 randomly displaced supercells, with Born charges found by perturbation theory with r²SCAN.", "By direction, the solution came to 1.66 W/(m K) in the plane of a and b, and 1.89 along c.", "The heat capacity is 3.37 MJ/(m³ K). In displacements as large as classical thermal motion's, the cubic forces are 28% of the harmonic ones. The strongest bonds set that figure, which says little of a loosely held atom. Over all the modes, most of which carry little heat, the phonons' widths are on average 16.5% of their frequencies, and would be 6.3% without four-phonon scattering. Four-phonon collisions make 23% of the scattering of those that carry the heat.", "Half of the heat is carried by phonons below 68 cm⁻¹, and nine tenths below 181, in a spectrum that reaches 3336 and whose widest gap runs from 1730 to 3147. Half is carried by free paths of over 2.9 nm, in modes that hold 0.74% of the heat capacity. Half is carried by phonons that are faster than 3.0 km/s, and half by those that live longer than 0.88 ps. These medians follow whichever modes still carry the heat, so more scattering can raise them.", "By frequency, in steps of 50 cm⁻¹ from zero, the shares of the heat are 30, 48, 9, 5, 3 and 2%, with 3% above 300. By branch, counted from the lowest at each wavevector, the first 6 carry 28, 32, 22, 1, 2 and 1%, and the other 45 together 14%.", "These are the 8 modes with the largest shares of the heat on this mesh of 375 wavevectors, each with its number of equivalent wavevectors, its frequency, speed and lifetime, and their joint share: branch 2 at q = (0, 1/5, 1/5), ×6, 43 cm⁻¹, 3.6 km/s, 2.8 ps, 4.9%; branch 1 at q = (1/5, 0, 0), ×6, 25 cm⁻¹, 2.8 km/s, 4.0 ps, 4.8%; branch 3 at q = (1/5, 0, 0), ×6, 49 cm⁻¹, 5.0 km/s, 1.2 ps, 4.6%; branch 3 at q = (1/5, 0, 1/5), ×6, 75 cm⁻¹, 5.4 km/s, 1.1 ps, 4.2%; branch 2 at q = (1/5, 0, 0), ×6, 35 cm⁻¹, 3.9 km/s, 1.8 ps, 4.2%; branch 3 at q = (0, 0, 1/5), ×2, 53 cm⁻¹, 5.9 km/s, 2.0 ps, 3.8%; branch 2 at q = (1/5, 1/5, 0), ×6, 52 cm⁻¹, 3.6 km/s, 2.4 ps, 3.7%; branch 1 at q = (0, 1/5, 1/5), ×6, 37 cm⁻¹, 3.1 km/s, 2.4 ps, 3.1%. The modes nearest Γ also stand for the longer waves that the mesh misses, so their shares, and those of the lowest frequencies, depend on the mesh. The four-phonon rates are sampled at random, so the lifetime and share of a mode that is scattered mostly that way can be far off.", "It would be 11% higher without four-phonon scattering, the same with one isotope of each element, and the same by relaxation times, which treat every collision as resisting the flow. Tunnelling between modes gives 72% of it, or 1.3 W/(m K), which is left out of the shares of the heat above. Our own correction for the longest sound waves, which phono3py's mesh samples poorly, gives 5% of the conductivity. In grains of 100 nm, whose walls scatter every phonon, it is 1.71 W/(m K), or 99% as much. That includes 1.3 W/(m K) of tunnelling, which was calculated again with the walls' scattering added to the modes' widths. Of the heat in those grains, tunnelling aside, half is carried below 69 cm⁻¹ and nine tenths below 187, and the lowest three branches carry 81%. With tunnelling, the conductivity within such a grain is 1.64 W/(m K) along a, 1.64 along b and 1.86 along c. Tunnelling isn't calculated again for the mean values without four-phonon scattering and with one isotope of each element, but is held at 1.3 W/(m K).", "By the fitted force constants, the lowest optical mode at Γ is 126 cm⁻¹, with 69% of its kinetic energy on Na and 29% on O (12% on O2); and the lowest mode of the waves that double the cell, at q = (1/2, 0, 1/2), is 77 cm⁻¹, moving the atoms mostly perpendicular to c, with 40% of its kinetic energy on O (21% on O2 and 13% on O1), 34% on Na and 25% on V. A mode can be low because its atoms are heavy, so these shares needn't show which atom is held most loosely.", "At 600 K its phonons are strongly damped. Heat then also shifts their frequencies, which is left out, and can change the value by a third or more. The widths and the four-phonon share may be too high, and the conductivity too low, since the crystal has stiff bonds, with phonons up to 3336 cm⁻¹, and where such bonds swing, as in a molecular ion, this method can overstate four-phonon scattering. Hydrogen's zero-point motion is large, and its effect on the force constants is left out. In our test, r²SCAN gave LiH 1.5 times its measured conductivity, and NaH 3 times a pressed pellet's.", "A separate calculation of its harmonic spectrum, by frozen waves, found no imaginary mode at its own wavevectors."]}, "run_times": {"this_property": ["Drawing of randomly displaced supercells: 3 s on 4 vCPUs (Intel Xeon).", "r²SCAN single point, 82 runs: from 5 s (85 atoms, 4 k-points) to 16 s (85 atoms, 2×2×2 k-mesh) on 16 vCPUs (AMD EPYC), summing to 12 min.", "r²SCAN single point, 14 runs: from 12 s (51 atoms, 9 k-points) to 18 s (68 atoms, 6 k-points) on 4 vCPUs (AMD EPYC), summing to 3.3 min.", "r²SCAN DFPT permittivity and Born charges with their ground state (17 atoms, 4×4×4 k-mesh, further k-points of its own for the field's response): 10 s on 16 vCPUs (AMD EPYC).", "phono3py and FourPhonon, phonon Boltzmann transport with three-phonon scattering and randomly sampled four-phonon processes, after a fit of force constants to given forces (17 atoms, 375 three-phonon q-points): 6.2 min on 16 vCPUs (Intel Xeon).", "Together these used 5.2 vCPU-hours."]}}